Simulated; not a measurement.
{"formula": "SrAuGa", "space_group": "Imm2", "property": "Mössbauer parameters", "of": {"nucleus": "197Au"}, "method": {"name": "r²SCAN", "program": "our DFT code", "known_error": "Those of linear gold(I) were 11 to 38% too small, and those of square-planar gold(III) up to 1.9 mm/s off, most of all where the measured one is near zero."}, "notes": ["Spin–orbit coupling is left out, which can move the gradients at and beside Au. In our tests it moved some heavy elements' by next to nothing, and Bi's in Bi₂Se₃ by over half.", "The line was fitted to shifts from −1.47 to +2.45 mm/s, so one outside that range may be further off."], "caution": "The crystal's structure or ground state is in some doubt; see the notes after the results.", "values": {"sites": {"Au": {"isomer_shift_mm_per_s": null, "quadrupole_splitting_mm_per_s": 3.5, "Vzz_1e21_V_per_m2": 32.9, "asymmetry": 0.08, "Vzz_axis": "at 89° to its shortest bond (to Ga)"}}}, "structure": {"cell": {"a": 4.601, "b": 7.833, "c": 7.952}, "sites": [["Sr", "2a", 0, 0, 0], ["Sr", "2b", 0, 0.5, 0.0883], ["Au", "4d", 0, 0.2166, 0.3837], ["Ga", "4d", 0, 0.3178, 0.7148]], "relaxed_in": "r²SCAN", "starting_structure": "a calculated one from the Open Quantum Materials Database"}, "ground_state": {"method": "r²SCAN", "program": "our DFT code", "energy_above_hull_meV_per_atom": 0, "magnetic_order": "none"}, "notes_on_the_results": {"notes": ["The parameters are for atoms at rest. Velocities are for the γ ray of 77.3 keV. The splitting has the sign of eQVzz, for the ground level's tabulated quadrupole moment Q of +547 mb (Stone, IAEA, INDC(NDS)-0833, 2021).", "At Au the isomer shift comes out as +5.02 mm/s.", "By Löwdin's projections in our DFT code, Au's d orbitals hold 9.62 electrons, and dxy + dx²−y² − (dxz + dyz)/2 − dz² is −0.06, with z along the axis of Vzz. These counts move charge from anions to cations, so they compare only between sites with like neighbours, and to about 0.03 electron. A positive imbalance makes Vzz more positive, but uneven p orbitals, which aren't counted, often outweigh it.", "The isomer shift is against a source in Pt, from the density at the nucleus by a straight line that is fitted to the measured shifts of 12 sites. It misses those by nearly a fifth of their range, so the shift isn't given as a value.", "The remaining notes are on the crystal's structure and ground state.", "Only estimates put some other structures of this formula higher, so one may still be lower. They rest partly on a stored DFT result in VASP's r²SCAN, shifted by a fit to the scale of our DFT code's r²SCAN, and partly on a structure that a learned potential relaxed, and DFT didn't."]}, "run_times": {"this_property": ["Our DFT code, r²SCAN single point with electric field gradients (6 atoms, 2,916 k-points): 71 s on 4 vCPUs (Intel Xeon).", "Our DFT code, r²SCAN single point with electric field gradients on a coarser k-mesh as a check (6 atoms, 1,296 k-points): 55 s on 4 vCPUs (Intel Xeon).", "Our DFT code, r²SCAN single point (6 atoms, 720 k-points): 38 s on 4 vCPUs (AMD EPYC).", "Together these used 11 vCPU-minutes."]}}